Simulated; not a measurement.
{"formula": "Ag2TaBr8", "space_group": "P2/m", "property": "relaxed structure and formation energy", "method": {"name": "r²SCAN+rVV10", "program": "dft", "known_error": "On layered crystals in our tests, it missed measured formation enthalpies by 0.08 eV per atom and volumes by 1.9% on average. Its competing phases and elements may have used any of our builds. Put on one zero, their energies agreed within 0.13 meV per atom in nine of ten, but about one magnetic run in fifty ended in another state."}, "notes": ["DFT took every step of the relaxation. No distortion of lower symmetry was looked for, except any that an order of spins or orbitals brings, so the crystal may be unstable against one.", "The values with spin–orbit coupling rest on a further run, with no atom moved. All the others leave it out.", "The hull is built from a list of measured and predicted phases of these elements, in the same method. Most of those were relaxed by a learned potential and then loosely by DFT, which in a few left the potential's cell as it was.", "In our tests the cohesive energies of 22 transition metals missed by 0.4 eV per atom on average, and a compound carries its elements' errors in proportion.", "The states at the Fermi level are averaged over about 0.1 eV.", "A label such as Br1 counts that element's sites, in the structure's order.", "Our list of phases has no other structure of this formula, so none was compared."], "caution": "Some of these results are doubtful; see the notes after them.", "values": {"formation_energy_eV_per_atom": -0.69, "energy_above_hull_meV_per_atom": 52, "cohesive_energy_eV_per_atom": 3.1, "band_gap_eV": 0.0, "states_at_fermi_level_per_eV_per_atom": 0.14, "unenhanced_sommerfeld_coefficient_mJ_per_K2_per_mol_of_atoms": 0.33, "density_g_per_cm3": 5.4, "volume_Å3_per_atom": 28.98, "magnetic_order": "none", "formation_energy_with_spin_orbit_eV_per_atom": -0.687, "band_gap_with_spin_orbit_eV": 0.0, "states_at_fermi_level_with_spin_orbit_per_eV_per_atom": 0.14, "dimensions_of_bonding": 2, "is_polar": false, "nearest_neighbours_Å": {"Ta–Br": 2.49, "Ag–Br": 2.6}, "neighbours": {"Ag": "6 Br (2 at 2.60, 2 at 2.86 and 2 at 3.00 Å) [AgBr₆ octahedron, uneven bonds, angles 76 to 102°]", "Ta": "6 Br (4 at 2.49 and 2 at 2.59 Å) [TaBr₆ octahedron]", "Br1": "1 Ta at 2.59 Å and 2 Ag at 2.86 Å", "Br2": "2 Ag at 2.60 Å (78° apart)", "Br3": "1 Ta at 2.49 Å and 1 Ag at 3.00 Å (Ta–Br–Ag 95°)"}, "shortest_distances_of_other_pairs_Å": {"Ag–Ag": 3.28}, "lowest_mixture_of_other_formulas": [{"formula": "TaBr5", "space_group": "Pnma", "share_of_atoms": 0.545, "formation_energy_eV_per_atom": -1.05, "structure_is_from": "the Materials Project"}, {"formula": "Ag3Br4", "space_group": "C2/m", "share_of_atoms": 0.424, "formation_energy_eV_per_atom": -0.397, "structure_is_by_analogy": true}, {"formula": "Br2", "share_of_atoms": 0.03}], "energy_above_that_mixture_meV_per_atom": 52}, "structure": {"cell": {"a": 6.711, "b": 7.723, "c": 6.829, "beta": 115.76}, "sites": [["Ag", "2i", 0, 0.2877, 0], ["Ta", "1c", 0, 0, 0.5], ["Br", "2m", 0.2226, 0, 0.2713], ["Br", "2n", 0.2836, 0.5, 0.277], ["Br", "4o", 0.2525, 0.2291, 0.7356]], "relaxed_in": "r²SCAN+rVV10", "before_relaxation": {"source": "a calculated one from the Alexandria database", "space_group": "P-1", "cell": {"a": 6.819, "b": 7.271, "c": 8.747, "alpha": 82.15, "beta": 78.82, "gamma": 81.16}, "sites": [["Ag", "2i", 0.0144, 0.3584, 0.6828], ["Ta", "1a", 0, 0, 0], ["Br", "2i", 0.0831, 0.0508, 0.2591], ["Br", "2i", 0.2087, 0.6745, 0.0126], ["Br", "2i", 0.2838, 0.5082, 0.4708], ["Br", "2i", 0.3117, 0.1421, 0.8567]]}}, "notes_on_the_results": {"notes": ["The crystal's relaxation began in space group P-1 with 11 atoms in the primitive cell, and ended within 0.03 Å of the higher symmetry of space group P2/m.", "Through its 6 Br, Ag shares edges with 2 Ag and 2 Ta. Through its 6 Br, Ta shares edges with 4 Ag.", "The strongest bonds, judged by their lengths, form layers, and the shortest contact between those is Br–Br at 3.17 Å.", "The formation energy is relative to fcc Ag, bcc Ta and solid Br₂.", "No lower state came from starting with parallel or opposed spins.", "Its Fermi level lies about 0.5 eV below a gap of about 0.6 eV, with 1 hole between them for every 11 atoms.", "By the formula's charges, there are holes on its Ag or its anions, which r²SCAN+rVV10 may spread too far. So the real crystal may have moments or a gap, as most other salts with such holes do in our calculations."]}, "run_times": {"relaxation_and_ground_state": ["The learned potential PET-MAD, first guess at the structure, which DFT may not use (11 atoms): 12 s on 4 vCPUs (AMD EPYC).", "r²SCAN+rVV10 single point, 30 runs: from 5 s (11 atoms, 64 k-points, light settings) to 53 s (22 atoms, 32 k-points, spin-polarised, light settings) on 16 vCPUs (Intel Xeon), summing to 11 min.", "r²SCAN+rVV10 relaxation, 9 runs (11 atoms): from 17 s (48 k-points, 10 steps) to 2.0 min (45 k-points, spin-polarised, 19 steps) on 16 vCPUs (Intel Xeon), summing to 9.6 min.", "r²SCAN+rVV10 single point with band energies (11 atoms, 168 k-points, bands at 388 k-points): 21 s on 16 vCPUs (Intel Xeon).", "r²SCAN+rVV10 single point with density of states (11 atoms, 64 k-points, 512-point k-mesh for the density of states): 18 s on 16 vCPUs (Intel Xeon).", "r²SCAN+rVV10+SOC single point with density of states (11 atoms, 64 k-points, 512-point k-mesh for the density of states): 2.4 min on 16 vCPUs (Intel Xeon).", "Together these used 6.2 vCPU-hours."]}}